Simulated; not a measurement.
{"formula": "KTlMnCl4", "space_group": "P2_1/m", "property": "band gap", "method": {"name": "HSE06, without phonons or spin–orbit coupling, but for the values that name the coupling", "program": "dft", "known_error": "In our tests on 44 magnetic insulators of 3d metals, HSE06 missed the measured gap, mostly an edge of absorption, by 0.7 eV on average, and was usually too wide."}, "notes": ["Whether the gap is direct is judged in the zone of the magnetic cell, which is twice as large as the crystal's primitive cell and folds its bands.", "Excitations within a partly filled d shell can absorb light far below this gap.", "That is with the moments along c, and is only an estimate, since a magnet's band edges may be other states in the two methods.", "The remaining notes are on the crystal's structure and ground state.", "r²SCAN+U+rVV10 can choose the wrong magnetic order, or give one to a crystal that really has none."], "structure": {"cell": {"a": 7.142, "b": 6.953, "c": 8.633, "beta": 108.6}, "sites": [["K", "2e", 0.2216, 0.25, 0.0572], ["Tl", "2e", 0.2672, 0.25, 0.5656], ["Mn", "2e", 0.7739, 0.25, 0.2013], ["Cl", "2e", 0.5827, 0.25, 0.3772], ["Cl", "2e", 0.5838, 0.25, 0.9225], ["Cl", "4f", -0.0026, 0.4937, 0.7452]], "relaxed_in": "r²SCAN+U+rVV10 (U = 1.7 eV on Mn)", "starting_structure": "a calculated one from the Alexandria database"}, "values": {"band_gap_eV": 5.09, "gap_type": "indirect, but nearly direct", "least_direct_gap_eV": 5.12, "band_gap_with_spin_orbit_eV": 4.81, "sizes_of_the_largest_moments_within_atomic_spheres_μB": {"Mn": 4.3}}, "ground_state": {"method": "r²SCAN+U+rVV10", "program": "dft", "energy_above_hull_meV_per_atom": 59, "band_gap_eV": 4.43, "band_gap_with_spin_orbit_eV": 4.15, "magnetic_order": "antiferromagnetic"}, "notes_on_the_results": {"notes": ["The gap with spin–orbit coupling is HSE06's, less the 0.28 eV that the coupling takes from the gap in r²SCAN+U+rVV10 on this structure."]}, "run_times": {"this_property": ["HSE06 single point with band energies (28 atoms, 9 k-points, bands at 9 k-points, spin-polarised): 82 s on 32 vCPUs (Intel Xeon)."]}}